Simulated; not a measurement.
{"formula": "NaLiSe", "space_group": "Pnma", "property": "Seebeck coefficient against doping and temperature", "of": {"carriers": "electrons"}, "method": {"name": "Boltzmann equation at a constant relaxation time, on HSE06's bands with spin–orbit coupling, as our own script fitted them to its levels and r²SCAN's", "program": "The DFT code and BoltzTraP2 26.3.1", "known_error": "In our only tests with gaps over 1 eV in r²SCAN, on three oxides and TiCoSb, whose gaps reach 2.2 eV, it fell short of all 14 measured coefficients, typically by a third."}, "notes": ["BoltzTraP2 interpolated the bands from 102 k-points that symmetry leaves distinct, and misses further points near the edges by about 1 meV.", "Each mass is that of one parabolic band with as many electrons and the same conductivity or Seebeck coefficient.", "The values without an axis are for grains of all orientations side by side.", "While one sign of carrier conducts, the coefficient depends on how the relaxation time changes with energy, and not on its length. The second set of values has scattering in proportion to the density of states, which in doped crystals missed measurements by more, nearly always falling short, and sometimes had the wrong sign.", "The highest power factor is sought among the dopings of 10¹⁷ to 10²¹ per cm³ that give the coefficient the carriers' own sign, and leave the Fermi level within 0.5 eV of the gap.", "Doping only moves the Fermi level in the static crystal's bands, which is crude at 10²¹ per cm³. Phonon drag and polarons are left out, and whether the crystal can be so doped or so heated isn't calculated.", "The remaining notes are on the crystal's structure and ground state.", "The gap in r²SCAN is typically 20 to 30% too narrow, by our tests."], "caution": "Some of these results are doubtful; see the notes after them.", "structure": {"cell": {"a": 7.143, "b": 4.241, "c": 7.718}, "sites": [["Na", "4c", 0.0149, 0.25, 0.1833], ["Li", "4c", 0.1428, 0.25, 0.5715], ["Se", "4c", 0.2777, 0.25, 0.8926]], "relaxed_in": "r²SCAN", "starting_structure": "a calculated one from the Materials Project"}, "values": {"net_doping_per_cm3": [1e+18, 1e+19, 1e+20, 1e+21], "seebeck_coefficient_microvolt_per_K": {"300 K": [-314, -136, -36, null], "600 K": [-404, -214, -71, null], "900 K": [-458, -265, -102, null]}, "seebeck_coefficient_with_scattering_by_density_of_states_microvolt_per_K": {"300 K": [-264, -98, -17, null], "600 K": [-352, -166, -37, null], "900 K": [-404, -212, -57, null]}, "seebeck_coefficient_by_axis_microvolt_per_K": {"a": {"300 K": [-314, -136, -36, null], "600 K": [-404, -213, -70, null], "900 K": [-457, -264, -101, null]}, "b": {"300 K": [-314, -136, -36, null], "600 K": [-404, -214, -71, null], "900 K": [-458, -265, -103, null]}, "c": {"300 K": [-314, -136, -37, null], "600 K": [-405, -214, -72, null], "900 K": [-460, -266, -104, null]}}, "conductivity_over_relaxation_time_1e18_per_ohm_m_s": {"300 K": [0.11, 1.1, 9.3, null], "600 K": [0.11, 1.0, 9.1, null], "900 K": [0.1, 0.99, 8.8, null]}, "conductivity_over_relaxation_time_by_axis_1e18_per_ohm_m_s": {"a": {"300 K": [0.11, 1.1, 9.3, null], "600 K": [0.11, 1.0, 9.1, null], "900 K": [0.1, 1.0, 8.8, null]}, "b": {"300 K": [0.11, 1.1, 9.0, null], "600 K": [0.1, 1.0, 8.8, null], "900 K": [0.097, 0.96, 8.6, null]}, "c": {"300 K": [0.11, 1.1, 9.6, null], "600 K": [0.11, 1.1, 9.4, null], "900 K": [0.1, 1.0, 9.2, null]}}, "fermi_level_above_the_conduction_band_bottom_eV": {"300 K": [-0.03, 0.06, 0.29, null], "600 K": [-0.11, 0.02, 0.28, null], "900 K": [-0.22, -0.03, 0.26, null]}, "conductivity_mass_in_electron_masses": {"300 K": [0.25, 0.26, 0.3, null], "600 K": [0.27, 0.27, 0.31, null], "900 K": [0.28, 0.28, 0.32, null]}, "seebeck_mass_in_electron_masses": {"300 K": [0.25, 0.25, 0.26, null], "600 K": [0.25, 0.25, 0.26, null], "900 K": [0.25, 0.26, 0.27, null]}, "highest_power_factor_over_relaxation_time_1e10_W_per_m_K2_s": {"300 K": 2.0, "600 K": 5.5, "900 K": 9.7}, "doping_at_that_power_factor_per_cm3": {"300 K": 1e+19, "600 K": 3e+19, "900 K": 5e+19}, "seebeck_coefficient_at_that_power_factor_microvolt_per_K": {"300 K": -131, "600 K": -137, "900 K": -139}, "gap_of_these_bands_eV": 3.39}, "ground_state": {"method": "r²SCAN", "program": "dft", "energy_above_hull_meV_per_atom": 0, "magnetic_order": "none"}, "notes_on_the_results": {"notes": ["The bands are r²SCAN's, corrected by a fit to HSE06's own levels at 41 k-points. Near the edges the fit misses a point that is left out of it by about 1 meV, on average.", "The bands have a gap of 3.39 eV, against a gap of 3.19 eV in r²SCAN with spin–orbit coupling.", "Within 0.3 eV of their bottom, the conduction bands have minima at Γ (one valley).", "A null Seebeck coefficient at one doping is where the Fermi level would lie over 0.5 eV beyond the gap, which wasn't calculated."]}, "run_times": {"this_property": ["r²SCAN+SOC single point with band energies, 4 runs (12 atoms, 54 k-points): from 7 s (bands at 9 k-points) to 17 s (bands at 52 k-points) on 16 vCPUs (AMD EPYC), summing to 46 s.", "Gaussian-process model of a hybrid's correction to the bands, 3 runs: 2 s each on 4 vCPUs (AMD EPYC), summing to 6 s.", "HSE06+SOC single point with band energies, 2 runs (12 atoms, 16 k-points, light settings): 64 s (bands at 18 k-points) and 94 s (bands at 14 k-points) on 16 vCPUs (AMD EPYC).", "BoltzTraP2, band interpolation and Boltzmann transport (12 atoms, 10 bands, 102 irreducible k-points): 5 s on 4 vCPUs (AMD EPYC).", "BoltzTraP2, band interpolation and search for valleys (12 atoms, 10 bands, 102 irreducible k-points): 3 s on 4 vCPUs (AMD EPYC).", "Together these used 55 vCPU-minutes."]}}